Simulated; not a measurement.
{"series": "The residual resistivity of TiSi2 (C54) with Mg on sites of Ti", "what_changes": "their number", "about": "These values are gathered from the members' own records, and the series may have further members that aren't given here. A pair of members is compared in the methods that have both. The methods disagree on it if two put it in opposite orders, each by more than any stated margin, and it's otherwise too close to tell if one is within that margin. Signs are counted likewise. A percentage is null where the mean size is within the margin. Agreement between methods doesn't show that they're right.", "quantities": [{"quantity": "the residual resistivity, in µΩ·cm", "methods_and_checks": ["The Kubo–Greenwood formula on plane-wave DFT in VASP, with our own extrapolation from an added scattering rate η to none, in three random supercells of about 200 sites, with their atoms at rest after relaxations by a learned potential and then PBEsol. The cells' scatter leaves a value unsure by several per cent or more, in all the methods alike, so close members' order is unsure. We didn't calculate whether a crystal would hold so much disorder. We compared about 680 of our results with about 3 defects for each 100 sites, in PBEsol, with the dilute limit by another method and program, which they needn't match exactly. In hosts with ample carriers, about 530 defects with no spin gave a median of 0.99 times that limit, with four fifths between 0.78 and 1.22 times, and all between 0.3 and 2.5. Another 70 weak scatterers, whose limit is under 5 µΩ·cm, gave 0.8 to 2.3 times, and 34 that were run with spin 0.2 to 1.9. In semimetals and other hosts with few carriers, 46 gave 0.1 to 3.3 times. That leaves out the cases that we call unresolved and ten whose guests lay in another place, and no larger amount was compared. The functionals share these errors, so their spread is no bound on them. This method narrowly passed its lab check on crystals. r²SCAN (or PBEsol, for three with moments) was off by a factor of 1.32 on average, where our limit for passing is 1.35, against the measured residual resistivities of 21 crystals with 2 to 26% of vacancies or solutes. It gave 0.6 to 1.3 times the measured value, but 3.5 times for one nitride whose perfect crystal is unstable. It put in the right order all ten pairs that differ only in amount, and whose measured values differ by over 20%. None had interstitials or exchanged atoms, and none was of NiAl, TiN, Ru, Mo, Rh or Ir."], "members": [{"member": "2.9 for each 100 of all its sites, which is 9% of its Ti sites", "r²SCAN": 72.5, "PBEsol": 74.4, "LDA": 75.5}, {"member": "6.2 for each 100 of all its sites, which is 19% of its Ti sites", "r²SCAN": 103.0, "PBEsol": 105.0, "LDA": 106.0}, {"member": "11.9 for each 100 of all its sites, which is 36% of its Ti sites", "r²SCAN": 106.0, "PBEsol": 107.0, "LDA": 108.0}], "agreement": {"margin": 2.0, "all methods": {"on_each_member's_sign": {"agree": 3, "disagree": 0}, "on_each_pair's_order": {"agree": 2, "disagree": 0, "too_close_to_tell": 1}}, "PBEsol against r²SCAN": {"on_each_member's_sign": {"agree": 3, "disagree": 0}, "on_each_pair's_order": {"agree": 2, "disagree": 0, "too_close_to_tell": 1}, "mean_difference": 1.63, "mean_absolute_difference_as_percent_of_the_mean_size": 1.7, "mean_absolute_difference_in_changes_between_members_as_percent_of_their_mean_size": 3.0}, "LDA against r²SCAN": {"on_each_member's_sign": {"agree": 3, "disagree": 0}, "on_each_pair's_order": {"agree": 2, "disagree": 0, "too_close_to_tell": 1}, "mean_difference": 2.67, "mean_absolute_difference_as_percent_of_the_mean_size": 2.8, "mean_absolute_difference_in_changes_between_members_as_percent_of_their_mean_size": 3.0}}}]}